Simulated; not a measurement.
{"formula": "La2Ni3In5", "space_group": "Cmc2_1", "property": "plasma frequency and Fermi velocity", "method": {"name": "r²SCAN", "program": "The DFT code and BoltzTraP2 26.3.1", "known_error": "In our tests on 28 metals, its plasma frequencies missed the measured ones by 13% in the median and were mostly too high, most of all in the magnets Fe and FeSn, at 1.7 and 2.6 times the measured."}, "notes": ["BoltzTraP2 interpolated the bands from 651 irreducible k-points. The sums over the Fermi surface are at 300 K, without spin–orbit coupling. The plasma frequency is Drude's, unscreened. All electrons are taken to have one mean free path λ, which isn't calculated. Correlations that make electrons heavier are left out."], "values": {"plasma_frequency_eV": 2.68, "rms_fermi_velocity_1e5_m_per_s": 3.06, "resistivity_times_mean_free_path_1e-16_ohm_m2": 22.6, "lowest_plasma_frequency_eV": 1.88, "highest_plasma_frequency_eV": 3.78, "resistivity_times_mean_free_path_along_best_axis_1e-16_ohm_m2": 12.0, "resistivity_times_mean_free_path_along_worst_axis_1e-16_ohm_m2": 40.4}, "structure": {"cell": {"a": 4.477, "b": 25.999, "c": 7.316}, "sites": [["La", "4a", 0, 0.0317, 0], ["La", "4a", 0, 0.3267, 0.1045], ["Ni", "4a", 0, 0.1094, 0.7681], ["Ni", "4a", 0, 0.2689, 0.6132], ["Ni", "4a", 0, 0.452, 0.7929], ["In", "4a", 0, 0.0941, 0.4009], ["In", "4a", 0, 0.2055, 0.9121], ["In", "4a", 0, 0.2108, 0.3089], ["In", "4a", 0, 0.3704, 0.5688], ["In", "4a", 0, 0.4507, 0.1655]], "relaxed_in": "r²SCAN", "starting_structure": "a calculated one from the Alexandria database"}, "ground_state": {"method": "r²SCAN", "program": "dft", "energy_above_hull_meV_per_atom": 43, "magnetic_order": "none"}, "notes_on_the_results": {"notes": ["The plasma frequency is 3.78 eV along a, 1.94 along c and 1.88 along b, with a root mean square of 2.68. On their own k-mesh, these sums have 0.63 states per eV and atom at the Fermi level.", "The resistivity times λ is 12.0 × 10⁻¹⁶ Ω m² along a, 40.4 along c and 40.4 along b, with a harmonic mean of 22.6."]}, "run_times": {"this_property": ["r²SCAN single point with band energies, 7 runs (20 atoms, 120 k-points): from 32 s (bands at 51 k-points) to 6.4 min (bands at 651 k-points) on 16 vCPUs, summing to 18 min.", "BoltzTraP2, band interpolation and Boltzmann transport, 4 runs (20 atoms, 11 bands): from 2 s (108 irreducible k-points) to 5 s (651 irreducible k-points) on 4 vCPUs (Intel Xeon), summing to 13 s.", "Together these used 4.7 vCPU-hours."]}}